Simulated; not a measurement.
{"formula": "SrCuAuSi2", "space_group": "I-4m2", "property": "plasma frequency and Fermi velocity", "method": {"name": "r²SCAN", "program": "The DFT code and BoltzTraP2 26.3.1", "known_error": "In our tests on 28 metals, its plasma frequencies missed the measured ones by 13% in the median and were mostly too high, most of all in the magnets Fe and FeSn, at 1.7 and 2.6 times the measured."}, "notes": ["BoltzTraP2 interpolated the bands from 180 irreducible k-points. The sums over the Fermi surface are at 300 K, without spin–orbit coupling. The plasma frequency is Drude's, unscreened. All electrons are taken to have one mean free path λ, which isn't calculated. Correlations that make electrons heavier are left out."], "values": {"plasma_frequency_eV": 5.56, "rms_fermi_velocity_1e5_m_per_s": 8.62, "resistivity_times_mean_free_path_1e-16_ohm_m2": 13.9, "lowest_plasma_frequency_eV": 5.26, "highest_plasma_frequency_eV": 6.11, "resistivity_times_mean_free_path_along_best_axis_1e-16_ohm_m2": 11.6, "resistivity_times_mean_free_path_along_worst_axis_1e-16_ohm_m2": 15.5}, "structure": {"cell": {"a": 4.282, "c": 10.125}, "sites": [["Sr", "2a", 0, 0, 0], ["Cu", "2c", 0, 0.5, 0.25], ["Au", "2d", 0, 0.5, 0.75], ["Si", "4e", 0, 0, 0.3812]], "relaxed_in": "r²SCAN", "starting_structure": "a calculated one from the Open Quantum Materials Database"}, "ground_state": {"method": "r²SCAN", "program": "dft", "energy_above_hull_meV_per_atom": 34, "magnetic_order": "none"}, "notes_on_the_results": {"notes": ["The plasma frequency is 5.26 eV in the ab plane and 6.11 along c, with a root mean square of 5.56. On their own k-mesh, these sums have 0.30 states per eV and atom at the Fermi level.", "The resistivity times λ is 15.5 × 10⁻¹⁶ Ω m² in the ab plane and 11.6 along c, with a harmonic mean of 13.9."]}, "run_times": {"this_property": ["r²SCAN single point with band energies, 3 runs (5 atoms, 512 k-points): from 10 s (bands at 89 k-points) to 24 s (bands at 320 k-points) on 4 vCPUs (AMD EPYC), summing to 56 s.", "BoltzTraP2, band interpolation and Boltzmann transport, 2 runs (5 atoms, 3 bands): 7 s (89 irreducible k-points) and 8 s (180 irreducible k-points) on 4 vCPUs (AMD EPYC).", "Together these used 4.7 vCPU-minutes."]}}